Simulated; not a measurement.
{"formula": "CuMn10N8", "space_group": "C2/m", "property": "band gap", "method": {"name": "HSE06, without phonons or spin–orbit coupling", "program": "dft", "known_error": "In our tests HSE06 left no gap in two magnets that are measured to have one of about 1 eV or more."}, "notes": ["The calculation keeps the crystal's symmetry, so it could miss a gap that needs orbitals or charges to order, or atoms to pair.", "The remaining notes are on the crystal's structure and ground state.", "r²SCAN can give a metal moments that are too large, or that the real one lacks, and can choose the wrong order.", "r²SCAN's large moments on Mn made several metals' volumes over 5% too large in our tests."], "values": {"band_gap_eV": 0.0}, "structure": {"cell": {"a": 15.266, "b": 4.122, "c": 6.417, "beta": 103}, "sites": [["Cu", "2a", 0, 0, 0], ["Mn", "4i", 0.0897, 0, 0.4611], ["Mn", "4i", 0.181, 0, 0.9232], ["Mn", "4i", 0.2775, 0, 0.3655], ["Mn", "4i", 0.3605, 0, 0.8115], ["Mn", "4i", 0.4543, 0, 0.2643], ["N", "4i", 0.0479, 0, 0.7415], ["N", "4i", 0.1531, 0, 0.2185], ["N", "4i", 0.3172, 0, 0.0844], ["N", "4i", 0.4052, 0, 0.5438]], "relaxed_in": "r²SCAN", "starting_structure": "a calculated one from the Alexandria database"}, "ground_state": {"method": "r²SCAN", "program": "dft", "energy_above_hull_meV_per_atom": 80, "band_gap_eV": 0.0, "magnetic_order": "antiferromagnetic"}, "run_times": {"this_property": ["HSE06 single point with band energies, 2 runs (38 atoms, 40 k-points, bands at 9 k-points, spin-polarised): 2.8 to 4.5 min each on 32 vCPUs (Intel Xeon).", "PBEsol+U single point, 2 runs (38 atoms, 10 k-points, spin-polarised): 23 to 27 s each on 4 vCPUs (Intel Xeon).", "PBEsol+U search for the lowest filling of the orbitals (38 atoms, 10 k-points, spin-polarised, light settings): 33 s on 4 vCPUs (Intel Xeon).", "Together these used 4.0 vCPU-hours."]}}